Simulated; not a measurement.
{"formula": "InSiTe", "space_group": "R-3m", "property": "quasiparticle band gap", "method": {"name": "G₀W₀ from r²SCAN, without phonons or spin–orbit coupling, but for the values that name the coupling", "program": "dft", "known_error": "In our tests on 16 semiconductors with heavy atoms, none an oxide, G₀W₀ from r²SCAN missed the measured band gap by 0.2 eV on average without spin–orbit coupling, and by 0.13 with it."}, "notes": ["For the gap with spin–orbit coupling, each band edge is moved as the coupling moves it in r²SCAN.", "The DFT code gives the quasiparticle levels, and our own scripts extrapolate them in plane waves and k-points and interpolate them onto a denser mesh of k-points.", "Coordinates of k are in the reciprocal axes of the conventional cell."], "caution": "Some of these results are doubtful; see the notes after them.", "values": {"band_gap_eV": 1.24, "gap_type": "direct, or nearly so", "valence_top_at": "zone-boundary point k = (0, 0, 1.5)", "conduction_bottom_at": "zone-boundary point k = (0, 0, 1.5)", "least_direct_gap_eV": 1.24, "numerical_error_eV": 0.07, "quasiparticle_weight_at_valence_top": 0.77, "quasiparticle_weight_at_conduction_bottom": 0.76, "gap_between_the_same_states_in_r²SCAN_eV": 0.62, "gap_between_the_same_states_with_bare_exchange_eV": 5.1, "band_gap_with_spin_orbit_eV": 1.12, "least_direct_gap_with_spin_orbit_eV": 1.12}, "structure": {"cell": {"a": 4.104, "c": 36.788}, "sites": [["In", "6c", 0, 0, 0.2463], ["Si", "6c", 0, 0, 0.1761], ["Te", "6c", 0, 0, 0.3799]], "relaxed_in": "r²SCAN+rVV10", "starting_structure": "a guess, made by putting other elements into a structure that a learned potential had relaxed, and scaling its cell"}, "ground_state": {"method": "r²SCAN+rVV10", "program": "dft", "energy_above_hull_meV_per_atom": 100, "band_gap_eV": 0.61, "band_gap_with_spin_orbit_eV": 0.5, "magnetic_order": "none"}, "notes_on_the_results": {"notes": ["Those differ slightly, which adds to the error of any difference between the runs, and can by itself fail a check.", "G₀W₀ starts from r²SCAN without rVV10, whose gap on this structure is 0.62 eV.", "Other k-points, in another valley or along a flat band, lie so near an edge in energy that whether the gap is direct is too close to tell. Taken at face value, the conduction band is 0.03 eV higher at Γ than at the zone-boundary point k = (0, 0, 1.5).", "On 100 k-points, with the screening and the empty bands cut off at 100 eV, G₀W₀'s gap is an unconverged 1.04 eV. Extrapolating the mesh, from 50 and 100 points, changes that by −0.01 eV. Extrapolating the basis, by runs with harder PAW files and cutoffs of up to 260 eV on a coarser mesh, and by a remainder that is fitted to higher cutoffs in small cells, changes it by +0.20 eV. The numerical error is about ±0.07 eV, mostly from the basis.", "The remaining notes are on the crystal's structure and ground state.", "The crystal's relaxation moved far from the starting structure."]}, "run_times": {"this_property": ["G₀W₀@r²SCAN quasiparticle energies with their ground state, 2 runs (6 atoms, 439 bands, 100 eV screening cutoff): 7 s (4 k-points) and 40 s (50 k-points) on 4 vCPUs (Intel Xeon).", "G₀W₀@r²SCAN quasiparticle energies with their ground state (6 atoms, 100 k-points, 439 bands, 100 eV screening cutoff): 21 s on 16 vCPUs (Intel Xeon).", "G₀W₀@r²SCAN quasiparticle energies with their ground state, 3 runs (6 atoms, 4 k-points): from 29 s (478 bands, 105 eV screening cutoff) to 5.2 min (1,744 bands, 260 eV screening cutoff) on 4 vCPUs (Intel Xeon), summing to 6.8 min.", "r²SCAN+rVV10 single point with band energies (6 atoms, 128 k-points, bands at 16 k-points): 7 s on 4 vCPUs (Intel Xeon).", "r²SCAN single point, 2 runs (6 atoms): 5 s (256 k-points) and 7 s (64 k-points) on 4 vCPUs (AMD EPYC).", "r²SCAN single point with band energies, 2 runs (6 atoms, 128 k-points): 5 s (bands at 3 k-points) and 8 s (bands at 89 k-points) on 4 vCPUs (AMD EPYC).", "r²SCAN+SOC single point with band energies (6 atoms, 100 k-points, with a search for the band edges over many further k-points): 13 s on 16 vCPUs (Intel Xeon).", "Together these used 42 vCPU-minutes."]}}